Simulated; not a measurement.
{"material": "A free film of tetragonal (P4₂/nmc) HfO2 with (100) faces, 8 layers of cations thick, at its crystal's own lattice, with 5 × (H2O taken up) on each face of the cell", "series": ["A free film of tetragonal (P4₂/nmc) HfO2 with (100) faces, 8 layers of cations thick, at its crystal's own lattice, with both faces ended alike. What changes is the ending.", "A free film of HfO2 with faces that come from the fluorite cube's {110}, 8 layers of cations thick, at its crystal's own lattice, with 5 × (H2O taken up) on each face of the cell. What changes is the phase and its face.", "A free film of tetragonal (P4₂/nmc) HfO2 with (100) faces, 8 layers of cations thick, at its crystal's own lattice, with n × (H2O taken up) on each face of the cell. What changes is the number n.", "A free film of a compound in the phase tetragonal (P4₂/nmc) with (100) faces, 8 layers of cations thick, at its crystal's own lattice, with 5 × (H2O taken up) on each face of the cell. What changes is the compound."], "method": "Plane-wave PAW DFT in VASP 6.6.1, with static nuclei and a 600 eV cutoff, on a neutral periodic film of Hf16O42H20 with 14 Å of vacuum and a dipole correction. It was cut from the crystal's r²SCAN+rVV10 structure (indexed on a cell of 3.565, 3.565 and 5.157 Å at 90.0°, 90.0° and 90.0°), with a face of 5.157 × 7.131 Å at 90.0°. Energies are on a 2×1 k-mesh that is shifted off Γ. Levels are on a 2×2 one with Γ, which can miss a band's edge, and so are HSE06's energies, as differences from r²SCAN+rVV10's. One-shot HSE06 is HSE06's energy and levels on r²SCAN+rVV10's orbitals, without self-consistency. There is no vibrational energy, substrate or electrode. The learned potential PET-MAD, with an electrostatic term of ours, relaxed 1350 arrangements of a face on 2 cuts of the crystal, with the inside held, and then 64 whole films. It also relaxed 15 starts made from the forms that like films take at another thickness or strain, in a smaller cell or in a like compound. With steps from PET-MAD, r²SCAN+rVV10 relaxed 7 structures, and this is the lowest that keeps the phase. The others ended -0.01, +0.07, +0.10, +0.13, +0.22 and -0.40 eV from it. No larger cell was searched, and no other phase unless this film or a like one fell into it. Every atom was free, with no symmetry. The other functionals' values are single points on that structure and on its crystal's. By our own marks, a film keeps its phase if at most a twentieth of its middle layers' bonds break, as few are new, and as vectors they lie within 0.3 Å of the crystal's on average, and keep 40% of the differences between their lengths. A bond that moves by over 1.2 Å counts as broken.", "known_errors": ["r²SCAN+rVV10's adsorption energies of water, with no vibrations, against 10 heats measured on oxides' powders: 39% off on average (our mark is 25%), and 10 are too large in size; the changes between them are 59% off (mark 50%), and 26 of 33 go the right way. This missed our marks.", "r²SCAN+rVV10's adsorption energies of water and ammonia, with no vibrations, against 6 from thermal desorption off single faces of TiO2 and MgO: 24% off on average (our mark is 25%), and 5 are too large in size; the changes between them are 40% off (mark 50%), and 6 of 6 go the right way. This met our marks.", "r²SCAN+rVV10's surface energies with water, against 7 measured on powders: 62% off on average (our mark is 25%), and 0 are too large in size; the changes between them are 92% off (mark 50%), and 13 of 17 go the right way. This missed our marks.", "The crystals' ionisation energies in HSE06, one-shot or self-consistent, against 9 from photoemission on oxides and GaN: 7% off on average (our mark is 10%), and 3 are too large in size; the changes between them are 71% off (mark 50%), and 24 of 27 go the right way. This missed our marks.", "A search with twice the effort, from another seed, found a lower form, by over 0.02 J/m², in 3 of 34 films with an ending or moved ions that keep their phase. The largest gain was 0.09 J/m², or 8% of their mean surface energy.", "The records give the forms so found, but a film with no such start may have missed as much.", "With hydrogen on the faces, the levels depend on which of several nearly tied arrangements is lowest. In 33 of our first 94 watered films with several forms, those within 0.1 eV of each other differed by over 0.5 eV in the vacuum's step, and by up to 1.9 eV, or 30% of an ionisation energy.", "In PBEsol, Quantum ESPRESSO's energies for each area differ from VASP's by 1.1% on average, in 82 of our bare films.", "On average over the 348 of our bare HfO2 films that had both, one-shot HSE06 differs from self-consistent HSE06 by 0.3% in the energy for each area, +0.05 eV (+0.6%) in the ionisation energy and +0.13 eV (+2.5%) in the gap.", "Another code, our DFT code, with its own PAW files, puts the polar, antipolar and tetragonal crystals' r²SCAN+rVV10 energies over the monoclinic's within 2.1 meV per cation of VASP's, and within 3.5%."], "doubts": ["Some of these results are doubtful; see the notes after them."], "thickness_at_the_crystal's_density_nm": 1.43, "r²SCAN+rVV10_phase": "Of the 96 bonds that its middle has as cut, it has broken 2, and it has made 0 new. As vectors they lie 0.19 Å from the crystal's, and have 78% of the differences between their lengths. The coordination there is 6.9. So it keeps its phase. It is only metastable, as another film that was found lies 0.40 eV a cell (25 meV per cation) lower in r²SCAN+rVV10, at the same lattice. Of the 96 bonds that that one's middle has as cut, it has broken 8, and it has made 0 new. As vectors they lie 0.44 Å from the crystal's, and have 21% of the differences between their lengths. The coordination there is 6.4. So it has left its phase, as it was cut. Of the compound's crystals that we calculated, each turned and strained to fit, the nearest to its middle is tetragonal (P4₂/nmc), with the atoms a root-mean-square 0.23 Å off, and the next is cubic P-43m (the rhombohedral R3m phase before any strain), at 0.28 Å. That is no close fit.", "energies": {"about": "The film's energy over that of its crystal and the gases, for the area of its two faces, so it's their mean. The cell takes up 10 H2O, as free molecules at 0 K.", "surface_energy_J_per_m2": {"r²SCAN+rVV10": -0.829, "r²SCAN": -0.817, "PBEsol": -0.925, "LDA": -1.416, "one-shot HSE06": -0.637}, "the_compound's_usual_phase": "monoclinic (P2₁/c)", "the_film's_energy_over_that_phase's_crystal_and_the_gases_meV_per_cation": {"r²SCAN+rVV10": -110.2, "r²SCAN": -86.9, "PBEsol": -130.5, "LDA": -291.8, "one-shot HSE06": -27.2}, "its_own_crystal's_part_of_that_meV_per_cation": {"r²SCAN+rVV10": 127.8, "r²SCAN": 147.5, "PBEsol": 134.8, "LDA": 114.6, "one-shot HSE06": 155.5}, "coverage": "13.60 × (H2O taken up) per nm²", "energy_of_the_change_from_the_bare_film_eV": {"for": "each (H2O taken up)", "r²SCAN+rVV10": -1.134, "r²SCAN": -0.993, "PBEsol": -0.989, "LDA": -1.335, "one-shot HSE06": -0.832, "methods_agree_on_the_sign": "yes"}}, "r²SCAN+rVV10_stress": {"about": "The film's stress beyond its crystal's, as the mean of its two faces. It's positive where a face would shrink, and x is along the cell's first axis.", "surface_stress_N_per_m": {"xx": 1.22, "yy": 3.53, "xy": -0.13}}, "levels_eV": {"the_top's_vacuum_over_the_bottom's": {"r²SCAN+rVV10": 0.0, "r²SCAN": 0.0, "PBEsol": 0.0, "LDA": 0.0}, "about_the_edges": "Against the vacuum beside each face. The film's own edges are its last filled and first empty levels, wherever in the film they lie. The crystal's edges are those of the bulk, placed by the mean potential at the middle layers' cations, so they leave out surface states and confinement.", "the_film's_own_edges": {"r²SCAN+rVV10": {"top": {"ionisation_energy": 6.09, "electron_affinity": 1.16}, "bottom": {"ionisation_energy": 6.09, "electron_affinity": 1.16}, "gap": 4.93}, "one-shot HSE06": {"top": {"ionisation_energy": 6.83, "electron_affinity": 0.67}, "bottom": {"ionisation_energy": 6.83, "electron_affinity": 0.68}, "gap": 6.16}}, "the_crystal's_edges": {"r²SCAN+rVV10": {"top": {"ionisation_energy": 6.19, "electron_affinity": 1.02}, "bottom": {"ionisation_energy": 6.19, "electron_affinity": 1.02}, "gap": 5.17}, "one-shot HSE06": {"top": {"ionisation_energy": 6.9, "electron_affinity": 0.56}, "bottom": {"ionisation_energy": 6.9, "electron_affinity": 0.56}, "gap": 6.34}}}, "r²SCAN+rVV10_structure": {"about": "Coordinations are Hoppe's effective ones, with their weighted bond lengths. An anion's charge is Bader's, with its hydrogens'. A face's anions are those down to 1.2 Å under its outer layer of cations.", "space_group_within_0.05_A": "P-1", "its_cut_leaves_two_like_faces": true, "the_crystal": {"coordination": 6.8, "bond_A": 2.143, "bader_charge_e": 2.67, "anions": ["8 O on 4 cations at 2.21 Å, -1.34 e"]}, "layers_of_cations_from_the_top": {"coordination": [6.5, 7.0, 7.0, 6.8, 6.8, 7.0, 7.0, 6.5], "bond_A": [2.126, 2.153, 2.158, 2.147, 2.147, 2.158, 2.153, 2.126], "bader_charge_e": [2.67, 2.68, 2.68, 2.68, 2.68, 2.68, 2.68, 2.67]}, "spacings_between_them_A": [1.595, 1.908, 1.752, 1.805, 1.752, 1.907, 1.596], "their_changes_from_the_crystal's_percent": [-10.5, 7.0, -1.7, 1.3, -1.7, 7.0, -10.5], "each_face's_anions_and_any_foreign_ones_inside": {"top": ["2 O on 3 cations at 2.08 Å, -1.31 e", "2 OH on 1 cation at 2.02 Å, -0.67 e", "2 OH on 3 cations at 2.30 Å, -0.70 e", "3 OH2 on 0 cations, -0.00 e"], "bottom": ["2 O on 3 cations at 2.08 Å, -1.31 e", "2 OH on 1 cation at 2.02 Å, -0.67 e", "2 OH on 3 cations at 2.30 Å, -0.70 e", "3 OH2 on 0 cations, -0.00 e"]}, "cell_A": [[5.157, 0.0, 0.0], [0.0, 7.131, 0.0], [0.0, 0.0, 36.0]], "fractional_positions": {"H": "0.8008 0.6310 0.8062; 0.6435 0.5586 0.7719; 0.5896 0.8911 0.7610; 0.4357 0.2802 0.7490; 0.9650 0.7305 0.7470; 0.3347 0.9043 0.7388; 0.7228 0.3257 0.7383; 0.0116 0.1069 0.7363; 0.3932 0.4818 0.7051; 0.6527 0.9942 0.7018; 0.8483 0.7555 0.2983; 0.1078 0.2678 0.2950; 0.4898 0.6426 0.2638; 0.7785 0.4237 0.2618; 0.1665 0.8452 0.2613; 0.5360 0.0191 0.2530; 0.0657 0.4690 0.2511; 0.9117 0.8582 0.2391; 0.8580 0.1905 0.2281; 0.7013 0.1180 0.1938", "O": "0.7258 0.6710 0.7831; 0.4972 0.9736 0.7441; 0.5519 0.3844 0.7440; 0.0166 0.2346 0.7272; 0.0621 0.7872 0.7268; 0.2982 0.4978 0.6814; 0.7469 0.9994 0.6777; 0.8140 0.5023 0.6707; 0.2411 0.0021 0.6671; 0.7919 0.7738 0.6245; 0.7916 0.2281 0.6244; 0.2929 0.7226 0.6242; 0.2962 0.2791 0.6240; 0.2139 0.0024 0.5799; 0.7016 0.5031 0.5772; 0.7144 0.9982 0.5720; 0.1883 0.4976 0.5672; 0.2960 0.7621 0.5270; 0.7958 0.2613 0.5254; 0.7914 0.7388 0.5244; 0.2918 0.2394 0.5233; 0.2088 0.5104 0.4767; 0.7092 0.0111 0.4757; 0.7048 0.4885 0.4747; 0.2047 0.9878 0.4730; 0.3124 0.2523 0.4329; 0.7864 0.7516 0.4280; 0.7992 0.2468 0.4229; 0.2869 0.7475 0.4201; 0.2046 0.4707 0.3760; 0.2080 0.0272 0.3758; 0.7092 0.5218 0.3757; 0.7090 0.9761 0.3755; 0.2597 0.7477 0.3329; 0.6870 0.2476 0.3293; 0.7539 0.7504 0.3223; 0.2028 0.2519 0.3186; 0.4388 0.9626 0.2733; 0.4846 0.5149 0.2729; 0.0040 0.7757 0.2560; 0.9494 0.3648 0.2560; 0.7758 0.0780 0.2169", "Hf": "0.0358 0.7539 0.6715; 0.0356 0.2498 0.6707; 0.5492 0.5017 0.6294; 0.5096 0.0005 0.6241; 0.0054 0.7497 0.5738; 0.0019 0.2492 0.5738; 0.4971 0.4990 0.5260; 0.5072 0.0022 0.5242; 0.9936 0.7477 0.4759; 0.0035 0.2509 0.4740; 0.4989 0.5007 0.4263; 0.4953 0.0002 0.4263; 0.9912 0.7493 0.3760; 0.9517 0.2481 0.3706; 0.4652 0.5001 0.3294; 0.4652 0.9960 0.3286"}}, "notes_on_the_results": {"doubts": ["No barrier towards the lower film was calculated, so this one may only rest on a shoulder on the way there.", "Some of its molecules are on no cation, and can turn at little cost, so its levels and the vacuum's step are those of just one of many nearly tied arrangements.", "The bare film leaves this phase, so the energy of the change from it includes that, and is only rough. "]}, "run_times": ["a crystal's r²SCAN+rVV10 relaxation in VASP, with steps from PET-MAD, 6 runs (12 atoms): 264 to 519 s each on 8 vCPUs (AMD EPYC).", "a search of the faces with the learned potential PET-MAD, 6 runs (48 to 78 atoms): 226 to 1,414 s each on 16 vCPUs (AMD EPYC, Intel Xeon).", "a film's r²SCAN+rVV10 relaxation in VASP, with steps from PET-MAD, 14 runs (48 to 78 atoms): 690 to 2,227 s each on 16 vCPUs (AMD EPYC, Intel Xeon).", "relaxations with the learned potential PET-MAD, 6 runs (48 to 78 atoms): 45 to 166 s each on 8 vCPUs (AMD EPYC, Intel Xeon).", "a film's single points in VASP, in r²SCAN+rVV10, r²SCAN, PBEsol and the LDA, with Bader's charges by critic2, 2 runs (48 to 78 atoms): 603 to 2,115 s each on 16 vCPUs (AMD EPYC, Intel Xeon).", "a film's one-shot HSE06 single point in VASP, after one in r²SCAN+rVV10, 2 runs (48 to 78 atoms): 631 to 1,346 s each on 16 vCPUs (AMD EPYC).", "a crystal's single points in VASP, in r²SCAN+rVV10, r²SCAN, PBEsol and the LDA, with Bader's charges by critic2, 2 runs (12 atoms): 150 to 288 s each on 8 vCPUs (AMD EPYC).", "a crystal's one-shot HSE06 single point in VASP, after one in r²SCAN+rVV10, 3 runs (12 atoms): 135 to 212 s each on 8 vCPUs (AMD EPYC).", "a crystal's r²SCAN+rVV10 relaxation in VASP, with steps from PET-MAD, 3 runs (12 to 24 atoms): 415 to 482 s each on 16 vCPUs (AMD EPYC).", "a crystal's single points in VASP, in r²SCAN+rVV10, r²SCAN, PBEsol and the LDA, with Bader's charges by critic2 (12 atoms): 176 s on 16 vCPUs (AMD EPYC).", "a film's HSE06 single point in VASP, after one in r²SCAN+rVV10 (48 atoms): 2,950 s on 32 vCPUs (AMD EPYC).", "a crystal's HSE06 single point in VASP, after one in r²SCAN+rVV10 (12 atoms): 969 s on 32 vCPUs (AMD EPYC).", "a molecule's r²SCAN+rVV10 relaxation in VASP, and its single points in the other functionals (3 atoms): 457 s on 16 vCPUs (AMD EPYC)."]}